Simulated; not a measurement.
{"material": "Cr₃Ge on diamond(001)", "family": "contacts to diamond", "design": {"semiconductor": "diamond", "face": "(001)", "contact": "Cr3Ge", "termination": null}, "name": "Cr₃Ge on diamond(001)", "semiconductor": "diamond", "semiconductor_face": "(001)", "contact": "Cr3Ge", "contact_structure": "A15", "contact_space_group": "Pm-3n", "spin": "none, so any magnetic order is left out", "terminating_element": null, "segregated_element": null, "method": "Periodic cells of alternating semiconductor and contact, each with two interfaces and its own orientation of the contact, which takes the strain. The learned potential PET-MAD chose each cell's endings and arrangement. Our DFT code then relaxed all but the semiconductor's middle in r²SCAN (PAW, 480 eV). A barrier joins r²SCAN's Fermi level to the bulk's HSE06 band edges through the electrostatic potential in that middle, with spin–orbit coupling in the valence edge. It and the interface energy are means of the cell's two interfaces. The interface energy is against the bulk semiconductor and the strained contact, whose strain energy is the learned potential's, at the chemical potentials given, which are in the middle of any range that is left free, and against the pure element for any added atoms. That with no reservoir has each cell at the potentials that favour it least, of those that the two crystals allow. A relaxation has settled once its forces are under 0.12 eV/Å and the next step promises under 0.03 eV, or once they are under 0.35 eV/Å and two steps have gained under 0.03 eV.", "check_against_measurements": {"summary": "This method failed its comparison with measurements on such contacts. Against published hole barriers of 38 contacts on bare or terminated diamond, it was 0.62 eV off (root mean square), and 0.31 eV too high on average. The difference between two contacts or terminations was 0.66 eV off, which ties with the 0.67 eV of predicting none. Compounds and interface energies are unchecked. That comparison came before terminated faces were made to keep their order, and a rerun of most of those cases was no better. The calculated gap is 5.30 eV, against a measured 5.47 (as quoted by Baumann and Nemanich, Journal of Applied Physics 83, 2072, 1998). So these values are this method's, and aren't known to be a real contact's.", "properties": {}}, "notes": ["with one cell, the barrier is that of the arrangement found, and another search could give a different one", "every interface is clean and at 0 K; the search lets the outer 3 to 4 Å of each crystal mix, which for a reactive metal can take up most or all of the contact, as that may be only 11 Å thick", "the search is short and can miss the lowest arrangement, and the barriers have no image lowering or band bending", "the k-mesh is shifted to leave out the zone's centre, so states at a band's very edge aren't sampled; a negative barrier means that the Fermi level lies in the band, and its size is rough", "VASP supplied the band edges' small steps from the k-mesh to the true extrema, and the spin–orbit shift"], "electron_barrier_eV": 3.56, "hole_barrier_eV": 1.73, "hse06_band_gap_eV": 5.3, "interface_energy_J_per_m2": 4.93, "interface_energy_with_no_reservoir_J_per_m2": 5.04, "values_are": "means over the cells", "cells_without_a_result": 0, "barrier_standard_error_eV": 0.17, "barrier_standard_error_is": "from the difference between a cell's two interfaces", "chemical_potentials_against_the_elements_eV": {"C": 0.0, "Cr": -0.07, "Ge": -0.22}, "cells": [{"contact_face": "(110)", "contact_strains_percent": [1.7, -4.1], "area_angstrom2": 57.1, "formula": "C180Cr46Ge12", "electron_barrier_eV": 3.56, "hole_barrier_eV": 1.73, "interface_energy_J_per_m2": 4.93, "rough_electron_barriers_at_the_semiconductors_upper_and_lower_faces_from_the_field_in_its_middle_eV": [3.74, 3.39], "k_mesh": [4, 4, 1], "largest_force_eV_per_angstrom": 0.246, "relaxation_settled": true, "thickest_mixed_layer_angstrom": 0.0, "contact_atoms": 58, "contact_atoms_over_3.6_angstrom_from_the_semiconductors": 32, "structure_from_the_learned_potential": {"lattice_angstrom": [[-7.553, 0.0, 0.0], [-2.518, -7.553, 0.0], [1.264, 0.003, 29.893]], "species": ["Cr", "Cr", "Cr", "Cr", "Ge", "Ge", "Ge", "Ge", "Cr", "Cr", "Cr", "Cr", "Cr", "Cr", "Cr", "Cr", "Cr", "Cr", "Cr", "Cr", "C", "C", "C", "C", "C", "C", "C", "C", "C", "C", "C", "C", "C", "C", "C", "C", "C", "C", "C", "C", "C", "C", "C", "C", "C", "C", "C", "C", "C", "C", "C", "C", "C", "C", "C", "C", "C", "C", "C", "C", "C", "C", "C", "C", "C", "C", "C", "C", "C", "C", "C", "C", "C", "C", "C", "C", "C", "C", "C", "C", "C", "C", "C", "C", "C", "C", "C", "C", "C", "C", "C", "C", "C", "C", "C", "C", "C", "C", "C", "C", "C", "C", "C", "C", "C", "C", "C", "C", "C", "C", "C", "C", "C", "C", "C", "C", "C", "C", "C", "C", "C", "C", "C", "C", "C", "C", "C", "C", "C", "C", "C", "C", "C", "C", "C", "C", "C", "C", "C", "C", "C", "C", "C", "C", "C", "C", "C", "C", "C", "C", "C", "C", "C", "C", "C", "C", "C", "C", "C", "C", "C", "C", "C", "C", "C", "C", "C", "C", "C", "C", "C", "C", "C", "C", "C", "C", "C", "C", "C", "C", "C", "C", "C", "C", "C", "C", "C", "C", "C", "C", "C", "C", "C", "C", "C", "C", "C", "C", "C", "C", "Cr", "Cr", "Cr", "Cr", "Cr", "Cr", "Cr", "Cr", "Cr", "Cr", "Ge", "Ge", "Ge", "Ge", "Cr", "Cr", "Cr", "Cr", "Cr", "Cr", "Cr", "Cr", "Cr", "Cr", "Cr", "Cr", "Ge", "Ge", "Ge", "Ge", "Cr", "Cr", "Cr", "Cr", "Cr", "Cr", "Cr", "Cr"], "cartesian_positions_angstrom": [[-6.299, -5.822, -13.967], [-3.766, -6.771, -13.966], [-1.265, -2.068, -13.913], [-6.283, -2.969, -13.912], [-4.37, -4.354, -13.207], [-3.178, -0.683, -13.205], [-8.213, -4.406, -13.168], [-6.887, -0.629, -13.168], [-7.562, -6.678, -12.233], [-2.506, -5.911, -12.237], [-2.562, -2.966, -12.139], [-4.988, -2.067, -12.142], [-5.032, -6.296, -11.882], [-7.55, -2.519, -11.666], [-6.268, -4.378, -11.487], [-1.277, -0.664, -11.487], [-3.81, -4.503, -10.816], [-3.744, -0.526, -10.816], [-6.385, -0.291, -10.77], [-8.721, -4.734, -10.773], [-2.522, -6.274, -9.917], [-7.556, -6.31, -9.914], [-5.032, -6.289, -9.883], [-7.528, -3.347, -9.705], [-7.576, -1.69, -9.706], [-5.051, -1.725, -9.709], [-5.064, -3.316, -9.704], [-2.497, -3.309, -9.711], [-2.491, -1.719, -9.707], [-6.296, -6.274, -9.025], [-3.773, -6.308, -9.015], [-8.818, -6.294, -9.0], [-6.292, -3.679, -8.874], [-1.261, -1.361, -8.88], [-6.297, -1.341, -8.866], [-1.254, -3.694, -8.861], [-3.779, -1.332, -8.86], [-3.774, -3.702, -8.863], [-6.31, -5.011, -8.065], [-1.262, -0.034, -8.072], [-3.777, -0.0, -8.055], [-3.781, -5.024, -8.047], [-8.806, -5.014, -8.042], [-6.304, -0.024, -8.044], [-3.774, -2.519, -7.902], [-6.299, -2.52, -7.89], [-1.251, -2.512, -7.886], [-7.559, -5.028, -7.141], [-5.046, -5.033, -7.156], [-7.558, -7.556, -7.156], [-2.517, -5.044, -7.152], [-5.038, -7.56, -7.155], [-2.526, -7.558, -7.154], [-2.514, -2.528, -7.047], [-7.55, -2.526, -7.037], [-5.036, -2.507, -7.051], [-7.554, -6.3, -6.258], [-5.052, -6.296, -6.262], [-2.521, -6.301, -6.253], [-7.56, -1.247, -6.213], [-5.034, -3.784, -6.218], [-5.048, -1.24, -6.207], [-7.551, -3.791, -6.194], [-2.513, -1.25, -6.214], [-2.525, -3.8, -6.208], [-3.788, -6.297, -5.365], [-6.304, -6.295, -5.35], [-8.812, -6.296, -5.356], [-1.256, -1.239, -5.325], [-6.287, -3.793, -5.325], [-6.308, -1.245, -5.321], [-3.781, -1.244, -5.341], [-3.782, -3.79, -5.325], [-1.266, -3.791, -5.324], [-6.294, -7.556, -4.45], [-3.776, -2.512, -4.451], [-6.295, 0.007, -4.447], [-6.293, -5.039, -4.448], [-6.294, -2.521, -4.444], [-8.812, -5.042, -4.448], [-3.776, -5.044, -4.452], [-1.259, -2.516, -4.448], [-1.26, 0.011, -4.448], [-2.518, -5.036, -3.561], [-2.518, -2.518, -3.561], [-7.553, -5.036, -3.561], [-7.553, -2.518, -3.561], [-7.553, 0.0, -3.561], [-5.036, -5.036, -3.561], [-5.036, -2.518, -3.561], [-5.036, 0.0, -3.561], [-2.518, 0.0, -3.561], [-2.518, -3.777, -2.67], [-2.518, -1.259, -2.67], [-7.553, -3.777, -2.67], [-7.553, -1.259, -2.67], [-2.518, -6.294, -2.67], [-5.036, -3.777, -2.67], [-5.036, -1.259, -2.67], [-7.553, -6.294, -2.67], [-5.036, -6.294, -2.67], [-8.812, -6.294, -1.78], [-1.259, -3.777, -1.78], [-6.294, -6.294, -1.78], [-6.294, -3.777, -1.78], [-6.294, -1.259, -1.78], [-3.777, -6.294, -1.78], [-3.777, -3.777, -1.78], [-3.777, -1.259, -1.78], [-1.259, -1.259, -1.78], [-8.812, -5.036, -0.89], [-1.259, -2.518, -0.89], [-6.294, -5.036, -0.89], [-6.294, -2.518, -0.89], [-6.294, 0.0, -0.89], [-3.777, -5.036, -0.89], [-3.777, -2.518, -0.89], [-3.777, 0.0, -0.89], [-1.259, 0.0, -0.89], [-7.553, -7.553, 0.0], [-7.553, -5.036, 0.0], [-5.036, -7.553, 0.0], [-5.036, -5.036, 0.0], [-5.036, -2.518, 0.0], [-2.518, -7.553, 0.0], [-2.518, -5.036, 0.0], [-2.518, -2.518, 0.0], [-7.553, -2.518, 0.0], [-7.553, -6.294, 0.89], [-7.553, -3.777, 0.89], [-5.036, -6.294, 0.89], [-5.036, -3.777, 0.89], [-5.036, -1.259, 0.89], [-2.518, -6.294, 0.89], [-2.518, -3.777, 0.89], [-2.518, -1.259, 0.89], [-7.553, -1.259, 0.89], [-3.777, -1.259, 1.78], [-6.294, -6.294, 1.78], [-1.259, -1.259, 1.78], [-3.777, -6.294, 1.78], [-3.777, -3.777, 1.78], [-6.294, -1.259, 1.78], [-8.812, -6.294, 1.78], [-8.812, -3.777, 1.78], [-6.294, -3.777, 1.78], [-6.294, -7.553, 2.67], [-6.294, -5.036, 2.67], [-3.777, -7.553, 2.67], [-3.777, -5.036, 2.67], [-3.777, -2.518, 2.67], [-8.812, -7.553, 2.67], [-8.812, -5.036, 2.67], [-1.259, -2.518, 2.67], [-6.294, -2.518, 2.67], [-2.518, -2.518, 3.561], [-2.518, 0.0, 3.561], [-7.553, -2.518, 3.561], [-2.518, -7.553, 3.561], [-2.518, -5.036, 3.561], [-5.036, -2.518, 3.561], [-7.553, -7.553, 3.561], [-7.553, -5.036, 3.561], [-5.036, -5.036, 3.561], [-7.549, -6.294, 4.391], [-5.026, -6.294, 4.406], [-2.523, -6.295, 4.404], [-5.015, -1.254, 4.475], [-7.552, -3.781, 4.474], [-7.554, -1.251, 4.48], [-5.029, -3.784, 4.48], [-2.507, -1.253, 4.487], [-2.506, -3.782, 4.487], [-6.292, -6.296, 5.234], [-8.809, -6.284, 5.229], [-3.772, -6.29, 5.274], [-6.295, -3.794, 5.353], [-6.284, -1.238, 5.345], [-3.761, -1.251, 5.4], [-1.252, -3.786, 5.403], [-1.255, -1.233, 5.411], [-3.765, -3.796, 5.404], [-8.805, -7.472, 6.171], [-6.285, -5.114, 6.177], [-6.276, -7.458, 6.216], [-8.821, -5.128, 6.219], [-3.772, -7.458, 6.273], [-3.764, -5.117, 6.268], [-6.29, -2.515, 6.32], [-1.246, -2.499, 6.335], [-3.779, -2.535, 6.335], [-7.565, -5.457, 7.005], [-7.528, -7.13, 7.005], [-2.499, -7.13, 7.04], [-5.033, -5.454, 7.041], [-2.501, -5.502, 7.096], [-5.047, -7.08, 7.095], [-2.512, -2.515, 7.15], [-5.03, -2.518, 7.222], [-7.547, -2.515, 7.224], [-6.351, -4.045, 7.994], [-6.225, -0.986, 7.995], [-3.715, -0.576, 8.605], [-8.858, -4.456, 8.606], [-7.551, -6.294, 8.906], [-2.512, -2.515, 9.0], [-2.574, -6.626, 9.089], [-4.973, -5.953, 9.093], [-5.036, -2.936, 9.388], [-7.54, -2.093, 9.389], [-3.228, -4.472, 10.231], [-1.798, -0.559, 10.234], [-6.884, -4.4, 10.331], [-5.69, -0.633, 10.334], [-6.254, -6.757, 11.04], [-8.842, -5.829, 11.037], [-1.263, -2.987, 11.117], [-3.759, -2.047, 11.117], [-6.29, -2.518, 11.883], [-3.771, -6.293, 11.868], [-7.559, -0.642, 11.926], [-5.019, -4.39, 11.925], [-2.515, -3.936, 12.683], [-5.014, -0.158, 12.695], [-7.563, -4.876, 12.695], [-2.508, -1.097, 12.687], [-8.171, -2.523, 13.534], [-5.66, -6.289, 13.493], [-4.405, -2.508, 13.534], [-9.434, -6.295, 13.492], [-6.277, -3.941, 14.329], [-1.249, -0.164, 14.302], [-6.299, -1.094, 14.33], [-3.774, -4.872, 14.302], [-3.773, -0.616, 15.104], [-8.8, -4.42, 15.104], [-7.549, -6.29, 15.143], [-2.513, -2.514, 15.153]]}, "structure_relaxed_in_r2scan": {"lattice_angstrom": [[-7.553, 0.0, 0.0], [-2.518, -7.553, 0.0], [1.265, 0.003, 29.931]], "species": ["Cr", "Cr", "Cr", "Cr", "Ge", "Ge", "Ge", "Ge", "Cr", "Cr", "Cr", "Cr", "Cr", "Cr", "Cr", "Cr", "Cr", "Cr", "Cr", "Cr", "C", "C", "C", "C", "C", "C", "C", "C", "C", "C", "C", "C", "C", "C", "C", "C", "C", "C", "C", "C", "C", "C", "C", "C", "C", "C", "C", "C", "C", "C", "C", "C", "C", "C", "C", "C", "C", "C", "C", "C", "C", "C", "C", "C", "C", "C", "C", "C", "C", "C", "C", "C", "C", "C", "C", "C", "C", "C", "C", "C", "C", "C", "C", "C", "C", "C", "C", "C", "C", "C", "C", "C", "C", "C", "C", "C", "C", "C", "C", "C", "C", "C", "C", "C", "C", "C", "C", "C", "C", "C", "C", "C", "C", "C", "C", "C", "C", "C", "C", "C", "C", "C", "C", "C", "C", "C", "C", "C", "C", "C", "C", "C", "C", "C", "C", "C", "C", "C", "C", "C", "C", "C", "C", "C", "C", "C", "C", "C", "C", "C", "C", "C", "C", "C", "C", "C", "C", "C", "C", "C", "C", "C", "C", "C", "C", "C", "C", "C", "C", "C", "C", "C", "C", "C", "C", "C", "C", "C", "C", "C", "C", "C", "C", "C", "C", "C", "C", "C", "C", "C", "C", "C", "C", "C", "C", "C", "C", "C", "C", "C", "Cr", "Cr", "Cr", "Cr", "Cr", "Cr", "Cr", "Cr", "Cr", "Cr", "Ge", "Ge", "Ge", "Ge", "Cr", "Cr", "Cr", "Cr", "Cr", "Cr", "Cr", "Cr", "Cr", "Cr", "Cr", "Cr", "Ge", "Ge", "Ge", "Ge", "Cr", "Cr", "Cr", "Cr", "Cr", "Cr", "Cr", "Cr"], "cartesian_positions_angstrom": [[-6.303, -5.809, -13.995], [-3.773, -6.786, -13.993], [-1.282, -2.051, -13.908], [-6.276, -2.988, -13.907], [-4.332, -4.369, -13.194], [-3.227, -0.674, -13.193], [-8.261, -4.411, -13.182], [-6.849, -0.63, -13.181], [-7.556, -6.656, -12.268], [-2.519, -5.939, -12.267], [-2.559, -2.88, -12.112], [-5.0, -2.169, -12.107], [-5.038, -6.296, -11.858], [-7.556, -2.52, -11.681], [-6.291, -4.388, -11.614], [-1.267, -0.657, -11.612], [-3.84, -4.542, -10.775], [-3.715, -0.494, -10.776], [-6.36, -0.294, -10.787], [-8.747, -4.744, -10.787], [-2.51, -6.301, -9.926], [-7.561, -6.289, -9.925], [-5.036, -6.296, -9.876], [-7.538, -3.353, -9.721], [-7.57, -1.684, -9.721], [-5.054, -1.719, -9.734], [-5.061, -3.316, -9.734], [-2.501, -3.317, -9.733], [-2.492, -1.719, -9.733], [-6.3, -6.265, -9.019], [-3.772, -6.326, -9.02], [-8.813, -6.295, -8.99], [-6.295, -3.672, -8.892], [-1.259, -1.362, -8.891], [-6.304, -1.349, -8.868], [-1.25, -3.687, -8.868], [-3.783, -1.345, -8.864], [-3.772, -3.691, -8.863], [-6.297, -5.001, -8.083], [-1.26, -0.034, -8.081], [-3.779, -0.005, -8.061], [-3.772, -5.033, -8.063], [-8.807, -5.018, -8.05], [-6.297, -0.018, -8.05], [-3.774, -2.518, -7.907], [-6.298, -2.52, -7.896], [-1.258, -2.515, -7.898], [-7.548, -5.029, -7.158], [-5.037, -5.028, -7.168], [-7.55, -7.555, -7.154], [-2.518, -5.031, -7.155], [-5.035, -7.552, -7.161], [-2.523, -7.563, -7.161], [-2.516, -2.519, -7.051], [-7.555, -2.52, -7.048], [-5.036, -2.521, -7.055], [-7.555, -6.294, -6.261], [-5.032, -6.288, -6.267], [-2.516, -6.296, -6.267], [-7.553, -1.245, -6.216], [-5.037, -3.792, -6.214], [-5.034, -1.247, -6.217], [-7.554, -3.793, -6.214], [-2.52, -1.244, -6.217], [-2.515, -3.791, -6.21], [-3.772, -6.295, -5.362], [-6.293, -6.294, -5.364], [-8.814, -6.297, -5.358], [-1.258, -1.243, -5.334], [-6.298, -3.79, -5.33], [-6.293, -1.247, -5.334], [-3.778, -1.244, -5.332], [-3.776, -3.791, -5.333], [-1.256, -3.789, -5.326], [-6.294, -7.546, -4.452], [-3.777, -2.518, -4.451], [-6.294, 0.002, -4.451], [-6.293, -5.042, -4.452], [-6.293, -2.516, -4.449], [-8.813, -5.043, -4.451], [-3.777, -5.041, -4.452], [-1.26, -2.514, -4.449], [-1.26, 0.006, -4.452], [-2.518, -5.036, -3.561], [-2.518, -2.518, -3.561], [-7.553, -5.036, -3.561], [-7.553, -2.518, -3.561], [-7.553, 0.0, -3.561], [-5.036, -5.036, -3.561], [-5.036, -2.518, -3.561], [-5.036, 0.0, -3.561], [-2.518, 0.0, -3.561], [-2.518, -3.777, -2.67], [-2.518, -1.259, -2.67], [-7.553, -3.777, -2.67], [-7.553, -1.259, -2.67], [-2.518, -6.294, -2.67], [-5.036, -3.777, -2.67], [-5.036, -1.259, -2.67], [-7.553, -6.294, -2.67], [-5.036, -6.294, -2.67], [-8.812, -6.294, -1.78], [-1.259, -3.777, -1.78], [-6.294, -6.294, -1.78], [-6.294, -3.777, -1.78], [-6.294, -1.259, -1.78], [-3.777, -6.294, -1.78], [-3.777, -3.777, -1.78], [-3.777, -1.259, -1.78], [-1.259, -1.259, -1.78], [-8.812, -5.036, -0.89], [-1.259, -2.518, -0.89], [-6.294, -5.036, -0.89], [-6.294, -2.518, -0.89], [-6.294, 0.0, -0.89], [-3.777, -5.036, -0.89], [-3.777, -2.518, -0.89], [-3.777, 0.0, -0.89], [-1.259, 0.0, -0.89], [-7.553, -7.553, 0.0], [-7.553, -5.036, 0.0], [-5.036, -7.553, 0.0], [-5.036, -5.036, 0.0], [-5.036, -2.518, 0.0], [-2.518, -7.553, 0.0], [-2.518, -5.036, 0.0], [-2.518, -2.518, 0.0], [-7.553, -2.518, 0.0], [-7.553, -6.294, 0.89], [-7.553, -3.777, 0.89], [-5.036, -6.294, 0.89], [-5.036, -3.777, 0.89], [-5.036, -1.259, 0.89], [-2.518, -6.294, 0.89], [-2.518, -3.777, 0.89], [-2.518, -1.259, 0.89], [-7.553, -1.259, 0.89], [-3.777, -1.259, 1.78], [-6.294, -6.294, 1.78], [-1.259, -1.259, 1.78], [-3.777, -6.294, 1.78], [-3.777, -3.777, 1.78], [-6.294, -1.259, 1.78], [-8.812, -6.294, 1.78], [-8.812, -3.777, 1.78], [-6.294, -3.777, 1.78], [-6.294, -7.553, 2.67], [-6.294, -5.036, 2.67], [-3.777, -7.553, 2.67], [-3.777, -5.036, 2.67], [-3.777, -2.518, 2.67], [-8.812, -7.553, 2.67], [-8.812, -5.036, 2.67], [-1.259, -2.518, 2.67], [-6.294, -2.518, 2.67], [-2.518, -2.518, 3.561], [-2.518, 0.0, 3.561], [-7.553, -2.518, 3.561], [-2.518, -7.553, 3.561], [-2.518, -5.036, 3.561], [-5.036, -2.518, 3.561], [-7.553, -7.553, 3.561], [-7.553, -5.036, 3.561], [-5.036, -5.036, 3.561], [-7.553, -6.294, 4.389], [-5.027, -6.294, 4.404], [-2.526, -6.294, 4.405], [-5.029, -1.251, 4.473], [-7.555, -3.784, 4.473], [-7.557, -1.249, 4.479], [-5.03, -3.787, 4.479], [-2.512, -1.253, 4.492], [-2.519, -3.783, 4.492], [-6.291, -6.3, 5.224], [-8.814, -6.289, 5.224], [-3.776, -6.294, 5.284], [-6.295, -3.795, 5.353], [-6.29, -1.241, 5.352], [-3.773, -1.241, 5.397], [-1.258, -3.794, 5.397], [-1.255, -1.233, 5.417], [-3.778, -3.801, 5.416], [-8.81, -7.458, 6.172], [-6.294, -5.131, 6.172], [-6.28, -7.451, 6.21], [-8.825, -5.138, 6.21], [-3.779, -7.466, 6.284], [-3.771, -5.121, 6.282], [-6.293, -2.518, 6.274], [-1.252, -2.512, 6.333], [-3.781, -2.523, 6.334], [-7.568, -5.458, 7.016], [-7.536, -7.13, 7.016], [-2.498, -7.137, 7.065], [-5.051, -5.451, 7.065], [-2.496, -5.495, 7.101], [-5.055, -7.093, 7.1], [-2.517, -2.517, 7.148], [-5.047, -2.502, 7.209], [-7.539, -2.533, 7.21], [-6.37, -4.022, 8.002], [-6.216, -1.014, 8.004], [-3.694, -0.578, 8.635], [-8.886, -4.454, 8.634], [-7.551, -6.295, 8.924], [-2.515, -2.517, 8.995], [-2.624, -6.639, 9.14], [-4.924, -5.948, 9.141], [-4.995, -2.956, 9.408], [-7.586, -2.08, 9.408], [-3.212, -4.464, 10.267], [-1.815, -0.571, 10.268], [-6.869, -4.372, 10.328], [-5.712, -0.664, 10.329], [-6.259, -6.742, 11.001], [-8.841, -5.847, 11.001], [-1.264, -3.0, 11.128], [-3.764, -2.036, 11.127], [-6.291, -2.518, 11.928], [-3.773, -6.294, 11.877], [-7.56, -0.651, 11.926], [-5.021, -4.384, 11.926], [-2.513, -3.922, 12.723], [-5.018, -0.168, 12.696], [-7.563, -4.868, 12.697], [-2.515, -1.113, 12.724], [-8.167, -2.514, 13.558], [-5.668, -6.292, 13.487], [-4.414, -2.521, 13.558], [-9.431, -6.297, 13.487], [-6.293, -3.944, 14.348], [-1.249, -0.153, 14.325], [-6.288, -1.092, 14.349], [-3.779, -4.882, 14.325], [-3.773, -0.615, 15.11], [-8.808, -4.42, 15.111], [-7.549, -6.294, 15.14], [-2.514, -2.518, 15.159]]}}], "notes_on_the_results": {"notes": ["the search could add or remove atoms at the chemical potentials given, as if from a reservoir, and the interface energy includes what that gained; had the two crystals been their only source, with pure elements left over, the same cells would give 5.04 J/m², or less if those elements reacted in turn"]}, "run_times": ["structure search with the learned potential PET-MAD (238 atoms): 1,558 s on 16 vCPUs (AMD EPYC).", "r²SCAN relaxation in our DFT code (238 atoms): 581 s on 16 vCPUs (AMD EPYC).", "r²SCAN single point in our DFT code (238 atoms): 1,569 s on 16 vCPUs (AMD EPYC)."]}